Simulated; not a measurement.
{"formula": "La2RhPdAs2O2", "space_group": "P-4m2", "property": "Bader charges", "method": {"name": "r²SCAN, with Bader's analysis of the density", "program": "our DFT code", "known_error": "In our tests on over 100 crystals, our DFT code's and VASP's mean charges of an element differed by 0.01 e in the median, and by about 0.3 e at most, in perchlorates, where our DFT code's match a calculation with all the electrons."}, "notes": ["A Bader charge is not an oxidation state: in a salt it's usually smaller, and in an alloy it also counts how the atoms share the space.", "Our own script averages the atoms' charges, and gives any maximum of the density on a bond between two like atoms of a non-metal or metalloid to those atoms.", "Electrons between the atoms, as in an electride, count as an atom's unless the density has a maximum there."], "structure": {"cell": {"a": 4.196, "c": 8.438}, "sites": [["La", "2g", 0, 0.5, 0.3619], ["Rh", "1a", 0, 0, 0], ["Pd", "1b", 0.5, 0.5, 0], ["As", "2g", 0, 0.5, 0.8475], ["O", "1c", 0.5, 0.5, 0.5], ["O", "1d", 0, 0, 0.5]], "relaxed_in": "r²SCAN", "starting_structure": "a calculated one from the Open Quantum Materials Database"}, "values": {"mean_charges_e": {"La": 2.01, "Rh": -0.29, "Pd": -0.27, "As": -0.37, "O": -1.36}, "mean_basin_volumes_Å3": {"La": 19.8, "Rh": 18.9, "Pd": 18.4, "As": 22.2, "O": 13.7}}, "ground_state": {"method": "r²SCAN", "program": "our DFT code", "energy_above_hull_meV_per_atom": 16, "magnetic_order": "none"}, "run_times": {"this_property": ["Our DFT code, r²SCAN single point with Bader charges (8 atoms, 576 k-points): 28 s on 4 vCPUs (AMD EPYC)."]}}